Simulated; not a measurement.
{"formula": "CsIn2PuCl6", "space_group": "P1", "property": "effective masses", "method": {"name": "r²SCAN+rVV10 without spin–orbit coupling or phonons, as the bare bands' conductivity masses, averaged over each edge's carriers at 300 K", "program": "The DFT code and BoltzTraP2 26.3.1"}, "notes": ["A carrier's mass is the harmonic mean over directions.", "The distance to the next band is the least at one k-point, among the states within 0.1 eV of the edge.", "A density-of-states mass is that of one band with both spins which would hold as many carriers.", "The moments are held in their order, which a real crystal may have lost at 300 K. Another order, even of nearly the same energy, can halve or double a heavy mass.", "Values are capped at 50 mₑ. A heavier mass is only rough, and the interpolation's noise can make it far too light.", "In reality an actinide's 5f bands are much changed by spin–orbit coupling and by correlation, which are left out, so the figures for any edge that is made of them are only a rough guide.", "Coordinates of k are in the reciprocal axes of the conventional cell.", "The remaining notes are on the crystal's structure and ground state.", "A partly filled 5f shell has several states in r²SCAN, and a calculation can end in one that is up to 0.1 eV per atom above the lowest, with another gap and another ranking of the magnetic orders. An order of the 5f electrons can distort a crystal far more here than it really does: in our tests it strained a cubic one by 3.5%.", "r²SCAN puts the filled 5f levels of plutonium too high and the empty ones too low, so the real gap may be much wider than r²SCAN's, as it was by 1.5 to 2 eV in our tests of three dioxides.", "With spin–orbit coupling a gap in r²SCAN+rVV10 is usually too narrow, so it needn't be nearer the real one than the gap without.", "r²SCAN+rVV10 can choose the wrong magnetic order, or give one to a crystal that really has none."], "caution": "Some of these results are doubtful; see the notes after them.", "structure": {"cell": {"a": 6.977, "b": 7.03, "c": 8.448, "alpha": 66.47, "beta": 68.85, "gamma": 60.32}, "sites": [["Cs", "1a", 0, 0, 0], ["In", "1a", 0.2852, 0.248, 0.2228], ["In", "1a", 0.8615, 0.6858, 0.7246], ["Pu", "1a", 0.5982, 0.3731, 0.5175], ["Cl", "1a", 0.0282, 0.1358, 0.5689], ["Cl", "1a", 0.2434, 0.5936, 0.3548], ["Cl", "1a", 0.4915, 0.5899, 0.7652], ["Cl", "1a", 0.5057, 0.0706, 0.8321], ["Cl", "1a", 0.6803, 0.0123, 0.4129], ["Cl", "1a", 0.8055, 0.5559, 0.1927]], "relaxed_in": "r²SCAN+rVV10", "starting_structure": "a calculated one from the Alexandria database"}, "values": {"electron_mass_mₑ": "over 50", "electron_masses_by_direction_mₑ": {"at 6° from [10−1]": "over 50", "at 6° from [111]": "over 50", "at 24° from [1−10]": "over 50"}, "electron_density_of_states_mass_mₑ": 20, "effective_density_of_conduction_states_at_300_K_per_cm3": 2.2e+21, "conduction_bottom_at": "zone-boundary point k = (0.5, 0.5, 0.5)", "distance_to_the_next_conduction_band_of_its_spin_eV": 0.05, "distance_to_the_conduction_bottom_of_the_other_spin_eV": 1.55, "hole_mass_mₑ": "over 50", "hole_masses_by_direction_mₑ": {"at 12° from a": "over 50", "at 17° from b": "over 50", "at 2° from the normal to the ab plane": "over 50"}, "hole_density_of_states_mass_mₑ": 22, "effective_density_of_valence_states_at_300_K_per_cm3": 2.5e+21, "valence_top_at": "zone-boundary point k = (0, 0, 0.5)", "distance_to_the_next_valence_band_of_its_spin_eV": 0.2, "distance_to_the_valence_top_of_the_other_spin_eV": 0.93}, "ground_state": {"method": "r²SCAN+rVV10", "program": "dft", "energy_above_hull_meV_per_atom": 76, "magnetic_order": "ferromagnetic", "kind_of_order_is_decided_in_this_method": false}, "notes_on_the_results": {"notes": ["Electrons, whose edge lies at the zone-boundary point k = (0.5, 0.5, 0.5): 210 mₑ at 6° from [10−1], 580 at 6° from [111] and 760 at 24° from [1−10], with a harmonic mean of 380. Their density-of-states mass, that of one band with both spins which would hold as many carriers as all their valleys do, is 19.8 mₑ. At the edge's own wavevector, the next band of its spin lies 0.06 eV higher. Among the states within 0.1 eV of the edge, that vertical distance falls to about 0.05 eV. The other spin's edge lies about 1.55 eV higher.", "The valence band comes within 0.02 eV of its top at the zone-boundary point k = (0.5, 0.5, 0.5) too.", "Holes, whose edge lies at the zone-boundary point k = (0, 0, 0.5): 380 mₑ at 12° from a, 1200 at 17° from b and 4100 at 2° from the normal to the ab plane, with a harmonic mean of 810. Their band comes within 0.02 eV of that edge at the zone-boundary point k = (0.5, 0.5, 0.5), where the gap counts as direct. Their density-of-states mass, that of one band with both spins which would hold as many carriers as all their valleys do, is 21.5 mₑ. At the edge's own wavevector, the next band of its spin lies 0.22 eV lower. Among the states within 0.1 eV of the edge, that vertical distance falls to about 0.20 eV. The other spin's edge lies about 0.93 eV lower.", "HSE06 puts the valence top at zone-boundary point k = (0, 0.5, 0.5), so the holes' masses may differ from these.", "The gap of these bands, 1.00 eV, is well under HSE06's, 3.16, so their edges may be other states than the real ones, or have other shapes.", "The remaining notes are on the crystal's structure and ground state.", "The crystal's relaxation began in space group R3 with 10 atoms in the primitive cell, and didn't keep that symmetry.", "The ground state's moments on plutonium are the spins alone, without the orbital moments that spin–orbit coupling brings. The real moments on plutonium, and their order, may be quite different, or they may vanish.", "The magnetic order is undecided, since the lowest states are too close to rank with confidence."], "on_the_method": {"known_error": "We have no test on magnets or on bands as narrow as its electrons' and holes', whose masses depend strongly on the functional, and whose real carriers often hop as small polarons."}}, "run_times": {"this_property": ["r²SCAN+rVV10 single point with band energies, 5 runs (10 atoms, 144 k-points, spin-polarised): from 3.1 min (bands at 40 k-points) to 6.6 min (bands at 320 k-points) on 16 vCPUs (Intel Xeon), summing to 24 min.", "BoltzTraP2, band interpolation and Boltzmann transport (10 atoms, 4 bands, 92 irreducible k-points): 6 s on 4 vCPUs (Intel Xeon).", "Together these used 6.4 vCPU-hours."]}}